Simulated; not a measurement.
{"formula": "PdAu3", "space_group": "I4/mmm", "property": "electric field gradients and quadrupole couplings", "method": {"name": "r²SCAN", "program": "our DFT code", "known_error": "These runs use's own PAW data, which differ from the ground state's."}, "notes": ["The gradients are for atoms at rest. Vzz is the tensor's principal value of largest size. A coupling is the size of eQVzz/h, for the isotope's tabulated quadrupole moment Q (Stone, IAEA, INDC(NDS)-0833, 2021). A site's number counts its element's sites in the structure's order.", "Spin–orbit coupling is left out, which can move the gradients at and beside Au. In our tests it moved some heavy elements' by next to nothing, and Bi's in Bi₂Se₃ by over half."], "caution": "Some of these results are doubtful; see the notes after them.", "values": {"sites": {"Pd": {"Vzz_1e21_V_per_m2": -0.55, "asymmetry": 0.0, "isotope": "105Pd", "quadrupole_coupling_size_MHz": 8.72, "highest_NQR_line_MHz": 2.61}, "Au1": {"Vzz_1e21_V_per_m2": 2.2, "asymmetry": 0.0, "Vzz_axis": "along c", "isotope": "197Au", "quadrupole_coupling_size_MHz": 29.1, "highest_NQR_line_MHz": 14.6}, "Au2": {"Vzz_1e21_V_per_m2": -1.05, "asymmetry": 0.0, "Vzz_axis": "along c", "isotope": "197Au", "quadrupole_coupling_size_MHz": 13.9, "highest_NQR_line_MHz": 6.95}}}, "structure": {"cell": {"a": 4.129, "c": 7.894}, "sites": [["Pd", "2a", 0, 0, 0], ["Au", "2b", 0, 0, 0.5], ["Au", "4d", 0, 0.5, 0.25]], "relaxed_in": "r²SCAN", "starting_structure": "a calculated one from the Materials Project"}, "ground_state": {"method": "r²SCAN", "program": "our DFT code", "energy_above_hull_meV_per_atom": 0, "magnetic_order": "none"}, "notes_on_the_results": {"notes": ["By Löwdin's projections in our DFT code, Au1's d orbitals hold 9.76 electrons, and dxy + dx²−y² − (dxz + dyz)/2 − dz² is +0.01, with z along the axis of Vzz; Au2's d orbitals hold 9.76 electrons, and dxy + dx²−y² − (dxz + dyz)/2 − dz² is 0.00, with z along the axis of Vzz. These counts move charge from anions to cations, so they compare only between sites with like neighbours, and to about 0.03 electron. A positive imbalance makes Vzz more positive, but uneven p orbitals, which aren't counted, often outweigh it.", "The gradient at Pd is what is left of large parts that cancel. In our repeats of gradients over 0.3 × 10²¹ V/m² that passed our other checks, our DFT code's and VASP's sizes differed by over a quarter at 3 of 36 sites of Pd.", "The gradient at Au1 and Au2 is less sure than the known error says. Those of linear gold(I) were 11 to 38% too small, and those of square-planar gold(III) up to 1.9 mm/s off, most of all where the measured one is near zero.", "At Pd, a coarser mesh of k-points may change the gradient by up to a quarter, or by 0.04 × 10²¹ V/m² where it is small."]}, "run_times": {"this_property": ["Our DFT code, r²SCAN single point with electric field gradients (4 atoms, 16,000 k-points): 2.1 min on 4 vCPUs (Intel Xeon).", "Our DFT code, r²SCAN single point with electric field gradients on a coarser k-mesh as a check (4 atoms, 6,400 k-points): 28 s on 4 vCPUs (Intel Xeon).", "Our DFT code, r²SCAN single point (4 atoms, 3,456 k-points): 26 s on 4 vCPUs (AMD EPYC).", "Together these used 12 vCPU-minutes."]}}